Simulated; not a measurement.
{"formula": "Rb2AgAu3I8", "space_group": "C2/c", "property": "band gap", "method": {"name": "HSE06, without phonons or spin–orbit coupling, but for the values that name the coupling", "program": "dft", "known_error": "In our one test on a compound with trivalent Cu, Ag or Au, the mixed-valent AgO, HSE06's gap was a few tenths of an eV narrower than the measured one, though it often overstates other metals' gaps between d levels."}, "notes": ["The change that spin–orbit coupling makes to the gap is from HSE06 made self-consistent with it.", "Coordinates of k are in the reciprocal axes of the conventional cell."], "structure": {"cell": {"a": 13.235, "b": 7.531, "c": 20.79, "beta": 102.23}, "sites": [["Rb", "8f", 0.2063, 0.4729, 0.0932], ["Ag", "4e", 0, 0.9726, 0.25], ["Au", "4a", 0, 0, 0], ["Au", "8f", 0.0959, 0.4984, 0.3015], ["I", "8f", 0.0292, 0.2257, 0.3563], ["I", "8f", 0.049, 0.2805, 0.9342], ["I", "8f", 0.1774, 0.2399, 0.7486], ["I", "8f", 0.196, 0.0322, 0.5654]], "relaxed_in": "r²SCAN+rVV10", "starting_structure": "a measured one from the Crystallography Open Database"}, "values": {"band_gap_eV": 1.15, "gap_type": "direct", "valence_top_at": "zone-boundary point k = (1, 0, 0)", "conduction_bottom_at": "zone-boundary point k = (1, 0, 0)", "least_direct_gap_eV": 1.15, "band_gap_with_spin_orbit_eV": 1.11, "least_direct_gap_with_spin_orbit_eV": 1.11}, "ground_state": {"method": "r²SCAN+rVV10", "program": "dft", "energy_above_hull_meV_per_atom": 0, "band_gap_eV": 0.77, "band_gap_with_spin_orbit_eV": 0.72, "magnetic_order": "none"}, "notes_on_the_results": {"notes": ["In hindsight, the test on AgO probably shows no error of HSE06's."]}, "run_times": {"this_property": ["HSE06 single point with band energies, 2 runs (28 atoms, 9 k-points): 42 s (bands at 2 k-points) and 62 s (bands at 6 k-points) on 32 vCPUs (AMD EPYC).", "HSE06 single point (28 atoms, 9 k-points): 25 s on 32 vCPUs (AMD EPYC).", "HSE06+SOC single point with band energies (28 atoms, 9 k-points, bands at 2 k-points): 5.5 min on 32 vCPUs (AMD EPYC).", "Together these used 4.1 vCPU-hours."]}}